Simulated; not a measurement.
{"formula": "Ag3HfBr2F6", "space_group": "C2/m", "property": "magnetic ground state among collinear orders", "method": {"name": "r²SCAN", "program": "dft", "known_error": "On oxides and halides that come out as metals without a U in our tests, it told rightly whether a magnet has a net moment or is an antiferromagnet in 25 of 44, and gave moments to 32 of 38 that have no magnetic order. Its competing phases and elements may have used any of our builds. Put on one zero, their energies agreed within 0.13 meV per atom in nine of ten, but about one magnetic run in fifty ended in another state."}, "notes": ["The moments are spins alone, and a site's is that within a sphere whose radius is about 0.4 of its atom's shortest bond.", "A label such as Ag1 counts that element's sites, in the structure's order.", "The values with spin–orbit coupling rest on a further run, with no atom moved and the spins started along c. All the others leave it out.", "Without a U, r²SCAN can turn an insulating oxide or halide with moments into a metal.", "r²SCAN can give a metal moments that are too large, or that the real one lacks, and can choose the wrong order."], "caution": "Some of these results are doubtful; see the notes after them.", "structure": {"cell": {"a": 13.389, "b": 6.684, "c": 4.916, "beta": 88.42}, "sites": [["Ag", "2a", 0, 0, 0], ["Ag", "4f", 0.25, 0.25, 0.5], ["Hf", "2d", 0, 0.5, 0.5], ["Br", "4i", 0.1866, 0, 0.1432], ["F", "4i", 0.3684, 0, 0.7035], ["F", "8j", 0.057, 0.2826, 0.7316]], "relaxed_in": "r²SCAN", "starting_structure": "a calculated one from the Alexandria database"}, "values": {"magnetic_order": "ferromagnetic", "kind_of_order_is_decided_in_this_method": true, "net_moment_μB_per_formula_unit": 0.94, "magnetisation_T": 0.05, "site_moments_μB": {"Ag1": 0.27, "Ag2": 0.11, "Br": 0.12}, "spin_polarisation_at_fermi_level_percent": -61, "with_spin_orbit": {"sizes_of_spin_moments_μB": {"Ag": {"from": 0.11, "to": 0.27}}, "net_spin_moment_μB_per_formula_unit": 0.92}, "without_it_on_the_same_k_points": {"sizes_of_spin_moments_μB": {"Ag": {"from": 0.11, "to": 0.27}}, "net_spin_moment_μB_per_formula_unit": 0.95}, "list_of_orders": [{"order": "parallel spins", "energy_meV_per_magnetic_atom": 0}, {"order": "spins opposed in all of the Ag1–Ag1 pairs at 4.92 Å, all at 6.68 Å and half at 7.48 Å", "energy_meV_per_magnetic_atom": 5.2}, {"order": "spins opposed in all of the Ag1–Ag1 pairs at 4.92 Å, half at 6.68 Å and 1/4 at 7.48 Å", "energy_meV_per_magnetic_atom": 5.9}, {"order": "spins opposed in none of the Ag1–Ag1 pairs at 4.92 Å, all at 6.68 Å and half at 7.48 Å", "energy_meV_per_magnetic_atom": 7.3}]}, "ground_state": {"method": "r²SCAN", "program": "dft", "energy_above_hull_meV_per_atom": 45}, "notes_on_the_results": {"notes": ["By their coarse meshes of k-points, the list's energies can be several meV off.", "The polarisation is averaged over about 0.1 eV, and is negative since it favours the minority spin.", "This is the lowest state found from 11 collinear starts. The list's distances and energies, per magnetic atom, are from rougher runs with fewer k-points, on the structure relaxed from parallel spins. With the full k-points, and relaxed only where that promised a gain, the best other state lies 4.4 meV per magnetic atom higher. The list leaves out further states, from +11.7 up. The atoms that count as magnetic here are 1/3 of the Ag.", "The ground state's Fermi level lies about 0.4 eV below a gap of about 2.7 eV, with 1 hole between them for every 12 atoms. It isn't a half-metal: the majority spin has a gap of 2.97 eV, but the Fermi level lies 0.08 eV below it."]}}